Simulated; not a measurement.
{"material": "amorphous SiO₂/largely crystalline HfO₂ with an oxide layer of 50% Ce and 50% Po", "family": "dipole layers between amorphous silica and largely crystalline hafnia", "design": {"dopant": "Ce", "codopant": "Po", "share": 50}, "added_cations_1e14_per_cm2": {"Ce": 3.63, "Po": 3.63}, "method": "Learned potentials made this structure. NEP89 quenched the two films, and PET-MAD relaxed them, and then, with every mass set to 25 u, melted the middle of the stack at 5000 K, held it at 3200 K for 4.5 ps, cooled it to 1400 K in 9 ps and then to 100 K, and relaxed it. r²SCAN at 500 eV (PAW, Γ point, dipole correction) then relaxed it for up to 12 steps, towards 0.12 eV/Å. Atoms tagged 0 stayed where the potentials put them, and those tagged 2 moved as one body. The undoped stacks' and crystalline oxides' values were calculated beforehand in the DFT code, with the same PAW files. A threshold shift is the vacuum step of a blank, which is the same stack with a layer of HfO₂, less this stack's.", "check_against_measurements": "This method missed its check: for six elements, differences between mean shifts were 0.32 V off, where 0.25 was allowed and predicting no change gives 0.44. That supports a large change's direction, and not its size. The other quantities are unchecked. No measured shift was compared for Ce. No measured shift was compared for Po.", "limits": "There is no silicon channel, gate metal or fixed charge, and the layer was put at the interface by hand. The potentials have no explicit long-range electrostatics. PET-MAD's energies favour large dipoles more than r²SCAN's do, so it probably exaggerates differences between layers. The slab's free faces can set its gap. The melt's height is fixed by an assumed volume for each oxide, which the added thickness mostly repeats.", "note": "This is one small glass. Its step scatters from glass to glass by 0.6 to 1.2 V, depending on the layer, so only the mean of many is a prediction. A state's shares are as the DFT code divides it among the atoms, and another division would give other shares.", "zero_of_the_shifts": "The blank only adds HfO₂ to HfO₂, which should shift nothing, yet its vacuum step lies 0.26 ± 0.05 V from that of the stack with no layer, for an unknown cause. So the zero of these shifts is unsure by about that much, and those from the blank were mostly more negative than the measured ones.", "threshold_shift_of_all_cells_V": {"mean": -0.741, "standard_error": 0.06, "cells": 122, "mean_from_the_stack_with_no_layer": -0.474}, "r2SCAN": {"vacuum_step_hafnia_less_silica_eV": -0.904, "slab_gap_eV": 0.927, "highest_filled_state_shares": {"O": 0.95, "Si": 0.0, "Hf": 0.05, "Po": 0.0, "Ce": 0.0}, "lowest_empty_state_shares": {"O": 0.04, "Si": 0.0, "Hf": 0.0, "Po": 0.0, "Ce": 0.96}, "threshold_shift_V": -0.447, "largest_force_left_eV_per_angstrom": 0.673, "dopants": {"Ce": {"effective_coordination_number": 5.32, "oxygen_bond_angstrom": 2.262, "share_of_its_oxygens_on_Si": 0.53, "share_of_its_oxygens_on_Hf": 0.47}, "Po": {"effective_coordination_number": 3.72, "oxygen_bond_angstrom": 2.079, "share_of_its_oxygens_on_Si": 0.46, "share_of_its_oxygens_on_Hf": 0.31}}, "Si_O_Si_bridges": 37, "oxygens_on_one_Si": 22, "O_O_bonds": 0}, "structure_from_the_learned_potentials": {"cell_angstrom": [10.5, 10.5, 29.0], "elements": "O O O O Si O O Si O Si O Si O O O O O Si Si O O Si Si Si O Si O O O Si O O O Si Si O O O Si O Si O O Si O Si O O Si O O O O O Si O O O O O O Si O Si Si O O O Si O O Si O O Hf O O O O O Hf O Hf Hf O O O Hf Hf O Hf Hf O O Hf Hf O O O O O O O O O Hf O O Hf Hf O O O O O O O Hf O O O Hf Hf Hf O Hf Hf O O O Hf O O O Hf O O O Hf O Hf O Hf O O O O O Po O O Ce O Po O O Ce O O O O O Ce Po Ce O O Po", "tags": "111010101100111010101010011111110101000001110000000000011001110011110001112212122212112122222111111122121221212212112121112111222212211221112122111111111111111111111111", "positions_angstrom": [[9.515, 1.787, 15.047], [7.708, 7.982, 9.67], [3.144, 8.506, 11.489], [5.884, 2.443, 5.287], [6.51, 4.195, 17.028], [0.564, 1.267, 5.202], [6.722, 2.378, 11.68], [8.22, 1.629, 8.087], [9.07, 5.95, 8.863], [5.65, 6.136, 14.787], [4.979, 0.571, 7.053], [3.121, 4.092, 7.47], [4.836, 7.107, 9.888], [0.921, 9.436, 9.62], [2.854, 3.042, 11.908], [8.508, 2.124, 5.048], [1.994, 0.45, 11.954], [9.2, 8.319, 5.665], [1.852, 8.54, 8.705], [8.0, 7.351, 5.058], [4.466, 0.968, 11.923], [5.835, 0.018, 8.306], [4.127, 7.222, 11.334], [1.862, 1.843, 8.565], [3.276, 1.653, 5.419], [4.543, 8.051, 8.629], [8.515, 1.876, 9.646], [3.14, 4.82, 8.927], [3.095, 4.723, 17.83], [2.227, 5.61, 9.994], [8.683, 5.127, 11.312], [1.937, 7.07, 9.405], [7.012, 6.582, 7.336], [9.819, 5.844, 10.29], [3.934, 6.487, 5.957], [3.366, 9.133, 8.811], [9.583, 1.3, 7.284], [5.411, 6.386, 5.263], [4.66, 1.943, 6.237], [0.157, 7.94, 5.015], [6.974, 6.236, 5.734], [3.132, 5.868, 11.378], [3.046, 1.686, 9.683], [1.872, 5.017, 16.818], [1.915, 0.639, 7.473], [9.534, 1.0, 5.681], [1.792, 3.168, 7.602], [2.84, 7.321, 5.098], [8.152, 7.243, 8.296], [7.395, 0.229, 7.899], [2.162, 9.77, 5.212], [4.149, 7.168, 7.399], [7.429, 4.682, 5.416], [3.195, 5.057, 6.182], [1.643, 8.293, 5.595], [7.993, 9.175, 14.839], [10.42, 8.71, 15.7], [9.048, 9.944, 5.413], [7.467, 2.858, 7.329], [5.282, 7.596, 12.396], [5.626, 5.287, 16.194], [5.989, 0.947, 11.296], [4.41, 3.12, 7.326], [1.981, 0.748, 5.828], [3.006, 1.552, 11.331], [0.564, 1.776, 9.575], [5.814, 8.933, 8.299], [7.43, 3.451, 15.934], [7.337, 3.072, 5.721], [9.196, 7.953, 7.267], [1.437, 8.235, 7.192], [9.817, 1.43, 10.541], [9.323, 3.156, 18.035], [3.804, 8.683, 20.347], [2.158, 0.609, 23.557], [0.405, 7.007, 23.981], [0.235, 3.411, 20.156], [2.161, 9.855, 21.972], [2.376, 1.392, 17.898], [5.659, 9.863, 21.969], [9.157, 0.61, 23.555], [5.658, 7.336, 22.17], [8.821, 7.119, 14.954], [5.658, 0.612, 23.553], [9.226, 6.203, 19.443], [7.335, 8.419, 20.276], [5.658, 2.086, 22.163], [5.589, 9.525, 19.831], [7.409, 8.449, 22.453], [7.409, 4.567, 23.926], [5.658, 5.862, 23.558], [0.41, 3.195, 22.455], [3.909, 4.566, 23.93], [0.709, 0.775, 19.958], [9.214, 0.027, 15.952], [0.488, 7.232, 19.001], [4.825, 5.157, 13.712], [4.271, 0.603, 19.536], [4.082, 3.4, 20.288], [5.164, 10.352, 15.102], [0.408, 4.565, 23.926], [9.159, 7.331, 22.16], [2.565, 10.354, 15.521], [7.411, 7.009, 23.98], [9.581, 5.236, 15.028], [7.409, 3.199, 22.452], [2.158, 7.328, 22.167], [0.535, 8.717, 20.368], [3.907, 8.447, 22.457], [8.942, 4.252, 19.711], [7.408, 9.817, 23.928], [0.407, 9.815, 23.924], [2.047, 6.307, 19.718], [2.158, 2.078, 22.165], [5.642, 3.076, 17.86], [5.447, 6.253, 19.244], [3.906, 7.008, 23.985], [5.646, 2.226, 19.67], [9.159, 2.081, 22.165], [7.32, 3.247, 20.336], [6.922, 0.595, 19.718], [3.743, 5.311, 19.589], [3.908, 3.198, 22.454], [0.634, 2.198, 18.522], [7.549, 0.071, 16.937], [6.444, 9.083, 16.128], [2.158, 5.858, 23.558], [5.658, 4.614, 21.971], [3.907, 1.758, 23.981], [3.909, 9.816, 23.93], [2.299, 10.027, 19.772], [7.407, 1.76, 23.978], [9.156, 9.859, 21.97], [9.233, 8.499, 18.387], [7.26, 7.016, 18.625], [9.159, 4.608, 21.969], [0.408, 1.756, 23.984], [0.737, 4.996, 10.288], [9.417, 3.508, 16.021], [1.78, 8.881, 18.154], [9.158, 5.861, 23.552], [9.362, 7.902, 13.148], [0.409, 8.444, 22.452], [2.16, 4.607, 21.974], [2.452, 5.459, 15.372], [3.23, 2.6, 14.794], [6.674, 10.156, 11.96], [5.688, 0.793, 9.712], [1.89, 8.357, 15.997], [5.89, 8.643, 18.044], [10.102, 0.666, 17.642], [9.104, 10.101, 19.57], [5.077, 7.654, 15.095], [8.213, 3.546, 12.508], [7.48, 4.981, 18.098], [7.14, 6.316, 14.11], [0.867, 9.053, 11.709], [10.072, 7.313, 10.887], [9.645, 10.481, 11.244], [2.16, 8.484, 13.819], [9.779, 2.542, 11.786], [0.935, 6.329, 17.186], [4.107, 9.366, 13.461], [3.73, 1.338, 16.333], [7.856, 8.285, 11.764], [7.615, 7.328, 16.617], [0.953, 3.659, 16.795], [2.962, 4.307, 13.647]]}, "structure_after_r2SCAN": {"cell_angstrom": [10.5, 10.5, 29.0], "elements": "O O O O Si O O Si O Si O Si O O O O O Si Si O O Si Si Si O Si O O O Si O O O Si Si O O O Si O Si O O Si O Si O O Si O O O O O Si O O O O O O Si O Si Si O O O Si O O Si O O Hf O O O O O Hf O Hf Hf O O O Hf Hf O Hf Hf O O Hf Hf O O O O O O O O O Hf O O Hf Hf O O O O O O O Hf O O O Hf Hf Hf O Hf Hf O O O Hf O O O Hf O O O Hf O Hf O Hf O O O O O Po O O Ce O Po O O Ce O O O O O Ce Po Ce O O Po", "tags": "111010101100111010101010011111110101000001110000000000011001110011110001112212122212112122222111111122121221212212112121112111222212211221112122111111111111111111111111", "positions_angstrom": [[8.74, 2.337, 14.593], [7.652, 7.964, 9.662], [2.8, 8.42, 11.464], [5.884, 2.443, 5.287], [5.802, 4.839, 16.969], [0.564, 1.267, 5.202], [6.856, 2.116, 11.768], [8.22, 1.629, 8.087], [9.056, 5.992, 8.915], [5.144, 6.639, 14.63], [4.979, 0.571, 7.053], [3.121, 4.092, 7.47], [4.696, 7.118, 9.917], [0.718, 9.375, 9.59], [2.657, 3.145, 12.056], [8.508, 2.124, 5.048], [2.055, 0.483, 11.945], [9.2, 8.319, 5.665], [1.718, 8.502, 8.73], [8.0, 7.351, 5.058], [4.423, 1.214, 11.903], [5.835, 0.018, 8.306], [3.836, 7.198, 11.29], [1.862, 1.843, 8.565], [3.276, 1.653, 5.419], [4.443, 8.068, 8.641], [8.511, 1.994, 9.616], [3.083, 4.818, 8.927], [2.228, 5.515, 17.754], [2.052, 5.551, 9.93], [8.536, 5.125, 11.377], [1.771, 6.992, 9.318], [7.012, 6.582, 7.336], [9.69, 5.793, 10.395], [3.934, 6.487, 5.957], [3.233, 9.097, 8.878], [9.583, 1.3, 7.284], [5.411, 6.386, 5.263], [4.66, 1.943, 6.237], [0.157, 7.94, 5.015], [6.974, 6.236, 5.734], [2.918, 5.828, 11.331], [3.018, 1.816, 9.716], [1.151, 5.761, 16.558], [1.915, 0.639, 7.473], [9.534, 1.0, 5.681], [1.792, 3.168, 7.602], [2.84, 7.321, 5.098], [8.152, 7.243, 8.296], [7.395, 0.229, 7.899], [2.162, 9.77, 5.212], [4.149, 7.168, 7.399], [7.429, 4.682, 5.416], [3.195, 5.057, 6.182], [1.643, 8.293, 5.595], [7.483, 9.668, 14.791], [9.923, 9.349, 15.416], [9.048, 9.944, 5.413], [7.467, 2.858, 7.329], [4.967, 7.59, 12.358], [5.001, 5.957, 16.112], [5.908, 0.89, 11.283], [4.41, 3.12, 7.326], [1.981, 0.748, 5.828], [2.925, 1.727, 11.365], [0.565, 1.796, 9.568], [5.726, 8.945, 8.359], [6.809, 4.061, 15.985], [7.337, 3.072, 5.721], [9.196, 7.953, 7.267], [1.437, 8.235, 7.192], [9.798, 1.591, 10.534], [8.754, 4.277, 17.935], [3.048, 9.552, 20.144], [1.421, 1.482, 23.357], [-0.331, 7.88, 23.781], [-0.46, 4.296, 20.048], [1.425, 10.728, 21.773], [1.665, 2.089, 17.905], [4.922, 10.736, 21.769], [8.42, 1.483, 23.355], [4.922, 8.209, 21.97], [8.351, 7.623, 15.025], [4.921, 1.486, 23.354], [8.389, 7.194, 19.135], [6.617, 9.226, 20.017], [4.921, 2.959, 21.964], [4.847, 10.337, 19.637], [6.672, 9.322, 22.253], [6.672, 5.44, 23.726], [4.921, 6.735, 23.358], [-0.327, 4.068, 22.255], [3.173, 5.439, 23.73], [-0.165, 1.608, 19.658], [8.616, 0.582, 15.903], [-0.306, 8.17, 18.66], [4.341, 5.506, 13.694], [3.598, 1.431, 19.345], [3.306, 4.216, 20.109], [4.312, 10.745, 14.982], [-0.328, 5.438, 23.726], [8.422, 8.204, 21.96], [1.617, 11.167, 15.54], [6.675, 7.882, 23.78], [8.986, 5.701, 14.993], [6.672, 4.072, 22.252], [1.422, 8.201, 21.967], [-0.278, 9.571, 20.139], [3.17, 9.32, 22.257], [8.232, 5.212, 19.586], [6.672, 10.69, 23.728], [-0.33, 10.688, 23.724], [1.052, 7.128, 19.508], [1.422, 2.951, 21.965], [4.858, 3.728, 17.71], [4.452, 7.074, 19.124], [3.169, 7.881, 23.785], [4.917, 3.061, 19.57], [8.423, 2.954, 21.966], [6.661, 4.04, 20.154], [6.212, 1.401, 19.515], [2.769, 6.128, 19.537], [3.171, 4.072, 22.255], [-0.003, 3.172, 18.385], [6.798, 0.867, 16.586], [5.837, 9.697, 15.933], [1.421, 6.732, 23.358], [4.921, 5.487, 21.771], [3.171, 2.631, 23.781], [3.173, 10.69, 23.73], [1.53, 10.89, 19.552], [6.67, 2.633, 23.779], [8.419, 10.732, 21.77], [8.831, 9.86, 17.824], [6.271, 7.701, 18.512], [8.422, 5.481, 21.769], [-0.329, 2.629, 23.784], [0.601, 4.911, 10.275], [8.771, 3.964, 15.947], [1.15, 9.678, 17.984], [8.421, 6.734, 23.352], [8.815, 8.169, 13.12], [-0.328, 9.318, 22.252], [1.424, 5.48, 21.774], [1.869, 6.058, 15.13], [2.853, 3.263, 15.088], [6.254, 9.945, 11.902], [5.657, 0.821, 9.69], [1.386, 9.119, 15.829], [5.128, 9.418, 17.838], [9.354, 2.0, 17.138], [8.343, 11.029, 19.464], [4.58, 8.176, 14.844], [8.154, 3.402, 12.635], [6.583, 5.683, 18.136], [6.694, 6.803, 14.096], [0.493, 9.112, 11.703], [10.053, 7.207, 11.096], [9.585, 10.674, 11.269], [1.756, 9.018, 13.733], [9.801, 2.683, 11.789], [0.202, 7.106, 16.856], [3.775, 9.668, 13.124], [3.058, 1.796, 16.4], [7.293, 7.93, 11.772], [6.986, 7.973, 16.611], [0.343, 4.338, 16.536], [2.506, 4.642, 13.639]]}, "run_times": ["melt and quench of 2 cells with the learned potential PET-MAD, 64 runs (168 atoms): 2,161 to 6,933 s each on 4 vCPUs (AMD EPYC, Intel Xeon).", "r²SCAN relaxation, 127 runs (168 atoms): 713 to 6,654 s each on 16 vCPUs (AMD EPYC, Intel Xeon).", "HSE06 single point, 4 runs (168 atoms): 959 to 1,657 s each on 16 vCPUs (AMD EPYC, Intel Xeon).", "r²SCAN relaxation, with no result as it passed its time limit: 21,604 s on 16 vCPUs (Intel Xeon)."]}